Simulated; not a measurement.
{"formula": "MgMo2O2(PO4)2", "space_group": "P-1", "property": "refractive index and optical absorption", "method": {"name": "r²SCAN+U by independent particles, moved to HSE06's gap, without excitons, local fields, phonons or spin–orbit coupling", "program": "dft", "known_error": "We have no test on magnets, and in our tests on 54 other crystals with direct gaps over 1.2 eV, it missed the refractive index measured below the gap by 3% on average."}, "notes": ["In a magnet one shift for all transitions is crude, and those within an ion's own shell, which colour many such crystals, are missing.", "The onsets share the error of HSE06's gap. In our one test on a magnet of a 4d or 5d metal HSE06's gap was about 2 eV wider than the measured one, and in 44 magnetic insulators of 3d metals it missed by 0.7 eV on average.", "The remaining notes are on the crystal's structure and ground state.", "The gap in r²SCAN+U may be too narrow, but a U on Mo or W can also open a gap in a crystal that is really a metal.", "r²SCAN+U can choose the wrong magnetic order, or give one to a crystal that really has none."], "caution": "Some of these results are doubtful; see the notes after them.", "values": {"refractive_index_at_long_wavelengths": 2.06, "electronic_permittivity": 4.29, "refractive_index_at_589_nm": 2.06, "refractive_index_at_589_nm_by_polarisation": {"at 52° from c": 2.18, "nearly perpendicular to the bc plane": 1.89, "at 29° from b": 2.07}, "birefringence_at_long_wavelengths": 0.561, "birefringence_at_589_nm": 0.293, "abbe_number": null, "onset_of_direct_absorption_at_1_per_μm_eV": 1.94, "onset_above_band_gap_eV": 0.41, "onset_of_direct_absorption_at_10_per_μm_eV": 1.95, "direct_absorption_at_589_nm_per_μm": 12, "efficiency_of_an_ideal_solar_cell_0.5_μm_thick_by_direct_absorption_percent": 17.2}, "structure": {"cell": {"a": 5.152, "b": 5.559, "c": 7.349, "alpha": 113.13, "beta": 110.57, "gamma": 88.77}, "sites": [["Mg", "1a", 0, 0, 0], ["Mo", "1b", 0, 0, 0.5], ["Mo", "1c", 0, 0.5, 0], ["P", "2i", 0.3665, 0.6088, 0.736], ["O", "2i", 0.052, 0.8734, 0.2431], ["O", "2i", 0.2372, 0.7087, 0.9104], ["O", "2i", 0.3089, 0.3078, 0.6261], ["O", "2i", 0.2585, 0.7485, 0.5882], ["O", "2i", 0.3128, 0.3165, 0.1563]], "relaxed_in": "r²SCAN+U (U = 2.7 eV on Mo)", "starting_structure": "a calculated one from the Materials Project"}, "ground_state": {"method": "r²SCAN+U", "program": "dft", "energy_above_hull_meV_per_atom": 36, "magnetic_order": "antiferromagnetic"}, "notes_on_the_results": {"notes": ["Every transition is moved up by 0.12 eV, which makes the least direct gap 1.94 eV, as in HSE06. The band gap in HSE06 is 1.53 eV, and without phonons nothing is absorbed between the two.", "The transition across r²SCAN+U's least direct gap is allowed: its Kane energy 2|p|²/m is 1.19 eV, as a mean over polarisations.", "Some polarisation reaches 1 per μm at 1.94 eV, and at 3.35 eV all of them do, a spread of 1.40 eV. The first polarisation lies at 42° from c and the last at 5° from a, 62° apart. In between, the strongest absorption falls back to 0.76 per μm, at 3.22 eV.", "Up to 9 eV, the mean ε₂, smoothed by 0.1 eV, has peaks of 3.4 at 2.0 eV, 1.4 at 3.7 eV and 3.0 at 5.3 eV.", "Light of 589 nm lies above the direct gap, so the index there is the real part of a complex one, which we haven't tested and which can change fast with the wavelength. The mean index doesn't rise from 656 nm to 486, where it is 2.61 and 1.83, so it has no Abbe number.", "The mean indices, the absorption, its onsets and the efficiency are from n and k averaged over the three principal polarisations, whose permittivities are the eigenvalues of the complex tensor. The electronic permittivity is the mean of those eigenvalues in the static limit, and so needn't be the mean index squared. At 589 nm the three polarisations have indices of 1.89, 2.05 and 2.25, and coefficients 4πk/λ of 0.28, 0.40 and 34 per μm. The principal polarisations aren't all linear here, so their indices differ from those of linear ones, which give the birefringence. The onsets that are given for single polarisations are for linear ones, which needn't be these. Where the polarisations differ much, a real film or powder can be far from their mean, depending on its grains' size and orientation.", "Sunlight (AM1.5G) offers 28.1 mA/cm² above the band gap of 1.53 eV, of which a film 500 nm thick on a mirror, with no reflection at its front, absorbs 15.4 by direct transitions. With only the radiative loss of a perfect absorber with that gap, a film's efficiency would be 17.2%. With so indirect a gap a real film also absorbs with a phonon's help, as silicon does, and could be far more efficient.", "HSE06 can hold up moments and open a false gap in a compound of a 4d or 5d metal that is really a metal, as many ruthenates and molybdates are.", "The remaining notes are on the crystal's structure and ground state.", "The crystal's relaxation moved far from the starting structure."]}, "run_times": {"this_property": ["HSE06 single point with band energies, 2 runs (30 atoms, 3×3×3 k-mesh, bands at 9 k-points, spin-polarised): 65 to 72 s each on 16 vCPUs (AMD EPYC).", "PBEsol+U single point, 2 runs (30 atoms, 8 k-points, spin-polarised): 10 to 13 s each on 4 vCPUs (AMD EPYC).", "PBEsol+U search for the lowest filling of the orbitals (30 atoms, 8 k-points, spin-polarised, light settings): 84 s on 4 vCPUs (AMD EPYC).", "r²SCAN+U single point with independent-particle optics (30 atoms, 120 k-points, 60-point k-mesh for the optics, 210 bands, k·p interpolation between the k-points, spin-polarised): 1.9 min on 16 vCPUs (AMD EPYC).", "r²SCAN+U single point with independent-particle optics (30 atoms, 120 k-points, 1 k-point for the optics, 61 empty bands, spin-polarised): 88 s on 16 vCPUs (AMD EPYC).", "Together these used 97 vCPU-minutes."]}}